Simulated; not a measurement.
{"material": "V₃Ir on diamond(110)", "family": "contacts to diamond", "design": {"semiconductor": "diamond", "face": "(110)", "contact": "V3Ir", "termination": null}, "name": "V₃Ir on diamond(110)", "semiconductor": "diamond", "semiconductor_face": "(110)", "contact": "V3Ir", "contact_structure": "relaxed from COD 1523683", "contact_space_group": "Pm-3n", "spin": "none, so any magnetic order is left out", "terminating_element": null, "segregated_element": null, "method": "Periodic cells of alternating semiconductor and contact, each with two interfaces and its own orientation of the contact, which takes the strain. The learned potential PET-MAD chose each cell's endings and arrangement. Our DFT code then relaxed all but the semiconductor's middle in r²SCAN (PAW, 480 eV). A barrier joins r²SCAN's Fermi level to the bulk's HSE06 band edges through the electrostatic potential in that middle, with spin–orbit coupling in the valence edge. It and the interface energy are means of the cell's two interfaces. The interface energy is against the bulk semiconductor and the strained contact, whose strain energy is the learned potential's, at the chemical potentials given, which are in the middle of any range that is left free, and against the pure element for any added atoms. That with no reservoir has each cell at the potentials that favour it least, of those that the two crystals allow. A relaxation has settled once its forces are under 0.12 eV/Å and the next step promises under 0.03 eV, or once they are under 0.35 eV/Å and two steps have gained under 0.03 eV.", "check_against_measurements": {"summary": "This method failed its comparison with measurements on such contacts. Against published hole barriers of 38 contacts on bare or terminated diamond, it was 0.62 eV off (root mean square), and 0.31 eV too high on average. The difference between two contacts or terminations was 0.66 eV off, which ties with the 0.67 eV of predicting none. Compounds and interface energies are unchecked. That comparison came before terminated faces were made to keep their order, and a rerun of most of those cases was no better. The calculated gap is 5.30 eV, against a measured 5.47 (as quoted by Baumann and Nemanich, Journal of Applied Physics 83, 2072, 1998). So these values are this method's, and aren't known to be a real contact's.", "properties": {}}, "notes": ["with one cell, the barrier is that of the arrangement found, and another search could give a different one", "every interface is clean and at 0 K; the search lets the outer 3 to 4 Å of each crystal mix, which for a reactive metal can take up most or all of the contact, as that may be only 11 Å thick", "the search is short and can miss the lowest arrangement, and the barriers have no image lowering or band bending", "the k-mesh is shifted to leave out the zone's centre, so states at a band's very edge aren't sampled; a negative barrier means that the Fermi level lies in the band, and its size is rough", "VASP supplied the band edges' small steps from the k-mesh to the true extrema, and the spin–orbit shift"], "electron_barrier_eV": 4.13, "hole_barrier_eV": 1.17, "hse06_band_gap_eV": 5.3, "interface_energy_J_per_m2": 3.61, "interface_energy_with_no_reservoir_J_per_m2": 3.77, "values_are": "means over the cells", "cells_without_a_result": 0, "barrier_standard_error_eV": 0.14, "barrier_standard_error_is": "from the 0.14 eV by which such a contact's cells usually scatter", "chemical_potentials_against_the_elements_eV": {"C": 0.0, "V": -0.38, "Ir": -1.13}, "cells": [{"contact_face": "(210)", "contact_strains_percent": [5.9, 0.4], "area_angstrom2": 53.8, "formula": "C147Ir11V36", "electron_barrier_eV": 4.13, "hole_barrier_eV": 1.17, "interface_energy_J_per_m2": 3.61, "k_mesh": [6, 4, 1], "largest_force_eV_per_angstrom": 0.299, "relaxation_settled": true, "thickest_mixed_layer_angstrom": 0.0, "contact_atoms": 47, "contact_atoms_over_3.6_angstrom_from_the_semiconductors": 24, "structure_from_the_learned_potential": {"lattice_angstrom": [[5.035, 0.0, 0.0], [0.0, 10.682, 0.0], [-2.44, 3.942, 27.96]], "species": ["V", "V", "V", "V", "Ir", "V", "V", "Ir", "Ir", "V", "V", "V", "V", "V", "V", "C", "C", "C", "C", "C", "C", "C", "C", "C", "C", "C", "C", "C", "C", "C", "C", "C", "C", "C", "C", "C", "C", "C", "C", "C", "C", "C", "C", "C", "C", "C", "C", "C", "C", "C", "C", "C", "C", "C", "C", "C", "C", "C", "C", "C", "C", "C", "C", "C", "C", "C", "C", "C", "C", "C", "C", "C", "C", "C", "C", "C", "C", "C", "C", "C", "C", "C", "C", "C", "C", "C", "C", "C", "C", "C", "C", "C", "C", "C", "C", "C", "C", "C", "C", "C", "C", "C", "C", "C", "C", "C", "C", "C", "C", "C", "C", "C", "C", "C", "C", "C", "C", "C", "C", "C", "C", "C", "C", "C", "C", "C", "C", "C", "C", "C", "C", "C", "C", "C", "C", "C", "C", "C", "C", "C", "C", "C", "C", "C", "C", "C", "C", "C", "C", "C", "C", "C", "C", "C", "C", "C", "C", "C", "C", "C", "C", "C", "V", "V", "V", "V", "V", "V", "Ir", "Ir", "V", "V", "V", "V", "V", "Ir", "V", "Ir", "V", "V", "Ir", "V", "V", "V", "V", "Ir", "V", "V", "Ir", "V", "V", "V", "V", "Ir"], "cartesian_positions_angstrom": [[1.203, 6.497, -11.429], [3.65, 8.118, -10.94], [4.957, 0.167, -10.912], [2.407, 0.183, -10.905], [3.729, 5.44, -10.872], [3.741, 2.827, -10.777], [1.223, 4.46, -10.327], [1.027, 8.678, -10.047], [3.74, 1.144, -8.959], [2.457, 6.523, -8.817], [5.007, 6.535, -8.818], [1.245, 2.513, -8.81], [3.517, 9.195, -8.741], [3.902, 3.831, -8.573], [1.239, 10.616, -8.414], [1.144, 4.695, -8.361], [1.499, 8.118, -8.163], [1.229, 5.396, -6.991], [3.763, 5.404, -6.951], [3.768, 1.809, -6.932], [2.508, 2.629, -6.923], [5.028, 2.626, -6.912], [-0.009, 9.746, -6.906], [1.276, 8.884, -6.904], [1.25, 1.781, -6.904], [2.519, 9.777, -6.854], [3.777, 8.928, -6.829], [2.514, 6.218, -6.834], [5.004, 6.238, -6.833], [2.512, 3.576, -5.703], [1.254, 4.432, -5.696], [5.033, 3.578, -5.697], [3.776, 0.884, -5.684], [3.771, 4.439, -5.684], [-0.006, 0.006, -5.677], [1.257, 0.874, -5.671], [2.525, 0.016, -5.654], [-0.001, 7.136, -5.647], [2.512, 7.125, -5.642], [3.773, 7.992, -5.647], [1.258, 7.991, -5.635], [1.264, 5.332, -4.42], [2.518, 2.676, -4.415], [0.0, 2.678, -4.415], [1.259, 1.788, -4.414], [3.779, 1.787, -4.412], [3.78, 5.34, -4.406], [-0.014, 9.796, -4.404], [1.249, 8.904, -4.401], [0.006, 6.225, -4.396], [2.507, 9.798, -4.39], [2.519, 6.221, -4.389], [3.761, 8.899, -4.393], [0.0, 7.121, -3.147], [3.777, 4.451, -3.147], [0.0, 0.0, -3.147], [3.777, 8.011, -3.147], [0.0, 3.561, -3.147], [3.777, 0.89, -3.147], [2.518, 7.121, -3.147], [1.259, 4.451, -3.147], [2.518, 0.0, -3.147], [1.259, 8.011, -3.147], [2.518, 3.561, -3.147], [1.259, 0.89, -3.147], [1.259, 8.902, -1.888], [0.0, 6.231, -1.888], [1.259, 1.78, -1.888], [0.0, 9.792, -1.888], [1.259, 5.341, -1.888], [0.0, 2.67, -1.888], [3.777, 8.902, -1.888], [2.518, 6.231, -1.888], [3.777, 1.78, -1.888], [2.518, 9.792, -1.888], [3.777, 5.341, -1.888], [2.518, 2.67, -1.888], [2.518, 0.0, -0.629], [1.259, 8.011, -0.629], [2.518, 3.561, -0.629], [1.259, 0.89, -0.629], [2.518, 7.121, -0.629], [1.259, 4.451, -0.629], [0.0, 0.0, -0.629], [3.777, 8.011, -0.629], [0.0, 3.561, -0.629], [3.777, 0.89, -0.629], [0.0, 7.121, -0.629], [3.777, 4.451, -0.629], [3.777, 1.78, 0.629], [2.518, 9.792, 0.629], [3.777, 5.341, 0.629], [2.518, 2.67, 0.629], [3.777, 8.902, 0.629], [2.518, 6.231, 0.629], [1.259, 1.78, 0.629], [0.0, 9.792, 0.629], [1.259, 5.341, 0.629], [0.0, 2.67, 0.629], [1.259, 8.902, 0.629], [0.0, 6.231, 0.629], [0.0, 3.561, 1.888], [3.777, 0.89, 1.888], [0.0, 7.121, 1.888], [3.777, 4.451, 1.888], [0.0, 0.0, 1.888], [3.777, 8.011, 1.888], [2.518, 3.561, 1.888], [1.259, 0.89, 1.888], [2.518, 7.121, 1.888], [1.259, 4.451, 1.888], [2.518, 0.0, 1.888], [1.259, 8.011, 1.888], [1.259, 5.341, 3.147], [0.0, 2.67, 3.147], [1.259, 8.902, 3.147], [0.0, 6.231, 3.147], [1.259, 1.78, 3.147], [0.0, 9.792, 3.147], [3.777, 5.341, 3.147], [2.518, 2.67, 3.147], [3.777, 8.902, 3.147], [2.518, 6.231, 3.147], [3.777, 1.78, 3.147], [2.518, 9.792, 3.147], [1.266, 8.018, 4.391], [-0.003, 0.001, 4.396], [2.518, 0.0, 4.398], [2.516, 7.118, 4.394], [5.047, 7.117, 4.398], [5.039, 3.553, 4.41], [3.781, 8.002, 4.403], [3.774, 0.896, 4.422], [3.78, 4.442, 4.4], [2.521, 3.552, 4.419], [1.263, 4.445, 4.408], [1.259, 0.891, 4.417], [1.259, 8.919, 5.649], [5.033, 9.785, 5.655], [2.517, 6.225, 5.659], [0.009, 6.216, 5.659], [3.786, 1.8, 5.691], [2.523, 9.789, 5.66], [3.776, 5.351, 5.66], [1.268, 5.353, 5.678], [5.036, 2.661, 5.694], [3.778, 8.928, 5.687], [2.525, 2.648, 5.706], [1.26, 1.794, 5.696], [1.255, 8.0, 6.829], [0.013, -0.001, 6.84], [3.78, 7.949, 6.844], [2.514, 0.008, 6.856], [5.03, 7.165, 6.879], [2.524, 7.172, 6.88], [3.77, 4.459, 6.893], [5.026, 3.609, 6.906], [2.513, 3.607, 6.914], [1.252, 4.424, 6.92], [1.259, 0.827, 6.965], [3.792, 0.857, 6.998], [3.896, 1.603, 8.346], [3.782, 6.333, 8.419], [1.055, 2.452, 8.55], [1.26, 7.656, 8.726], [3.756, 3.76, 8.798], [0.04, 10.534, 8.813], [2.569, 10.556, 8.824], [1.256, 5.124, 8.918], [3.781, 8.46, 9.742], [3.755, 1.87, 10.317], [1.232, 3.51, 10.758], [2.554, 6.172, 10.825], [5.002, 6.177, 10.828], [1.264, 8.856, 10.815], [1.262, 0.892, 10.823], [3.78, 10.511, 11.372], [3.769, 4.074, 11.817], [3.778, 8.311, 12.352], [1.256, 4.594, 12.882], [1.262, 7.272, 12.904], [2.506, 1.943, 12.886], [5.035, 1.941, 12.885], [1.263, 9.942, 12.884], [3.776, 6.214, 13.452], [3.779, 10.461, 13.938], [3.767, 4.094, 14.431], [1.258, 0.334, 14.99], [1.244, 3.024, 14.966], [2.525, 8.339, 15.006], [5.049, 8.338, 15.002], [1.267, 5.708, 15.011], [3.784, 1.971, 15.401], [3.789, 6.221, 16.092]]}, "structure_relaxed_in_r2scan": {"lattice_angstrom": [[5.035, 0.0, 0.0], [0.0, 10.682, 0.0], [-2.486, 3.827, 27.908]], "species": ["V", "V", "V", "V", "Ir", "V", "V", "Ir", "Ir", "V", "V", "V", "V", "V", "V", "C", "C", "C", "C", "C", "C", "C", "C", "C", "C", "C", "C", "C", "C", "C", "C", "C", "C", "C", "C", "C", "C", "C", "C", "C", "C", "C", "C", "C", "C", "C", "C", "C", "C", "C", "C", "C", "C", "C", "C", "C", "C", "C", "C", "C", "C", "C", "C", "C", "C", "C", "C", "C", "C", "C", "C", "C", "C", "C", "C", "C", "C", "C", "C", "C", "C", "C", "C", "C", "C", "C", "C", "C", "C", "C", "C", "C", "C", "C", "C", "C", "C", "C", "C", "C", "C", "C", "C", "C", "C", "C", "C", "C", "C", "C", "C", "C", "C", "C", "C", "C", "C", "C", "C", "C", "C", "C", "C", "C", "C", "C", "C", "C", "C", "C", "C", "C", "C", "C", "C", "C", "C", "C", "C", "C", "C", "C", "C", "C", "C", "C", "C", "C", "C", "C", "C", "C", "C", "C", "C", "C", "C", "C", "C", "C", "C", "C", "V", "V", "V", "V", "V", "V", "Ir", "Ir", "V", "V", "V", "V", "V", "Ir", "V", "Ir", "V", "V", "Ir", "V", "V", "V", "V", "Ir", "V", "V", "Ir", "V", "V", "V", "V", "Ir"], "cartesian_positions_angstrom": [[1.251, 6.562, -11.404], [3.706, 8.184, -10.899], [5.015, 0.224, -10.871], [2.44, 0.223, -10.894], [3.778, 5.474, -10.885], [3.791, 2.831, -10.772], [1.28, 4.481, -10.3], [1.095, 8.728, -9.994], [3.755, 1.174, -8.949], [2.504, 6.577, -8.823], [5.08, 6.539, -8.822], [1.265, 2.518, -8.789], [3.605, 9.315, -8.758], [3.903, 3.866, -8.571], [1.23, 10.634, -8.381], [1.188, 4.728, -8.363], [1.424, 8.036, -8.122], [1.252, 5.379, -6.957], [3.78, 5.412, -6.961], [3.783, 1.816, -6.92], [2.53, 2.656, -6.917], [5.033, 2.654, -6.909], [-0.004, 9.744, -6.892], [1.278, 8.868, -6.893], [1.263, 1.806, -6.896], [2.521, 9.762, -6.868], [3.787, 8.914, -6.85], [2.52, 6.217, -6.843], [5.023, 6.239, -6.836], [2.515, 3.591, -5.704], [1.257, 4.451, -5.677], [5.042, 3.589, -5.696], [3.783, 0.886, -5.687], [3.778, 4.454, -5.682], [0.003, 0.005, -5.682], [1.264, 0.88, -5.678], [2.528, 0.013, -5.674], [0.005, 7.136, -5.651], [2.516, 7.128, -5.654], [3.776, 8.002, -5.653], [1.262, 8.003, -5.623], [1.26, 5.349, -4.41], [2.515, 2.679, -4.423], [-0.001, 2.677, -4.42], [1.258, 1.789, -4.412], [3.776, 1.788, -4.415], [3.778, 5.348, -4.41], [-0.004, 9.796, -4.406], [1.258, 8.91, -4.395], [0.001, 6.235, -4.398], [2.518, 9.8, -4.403], [2.52, 6.234, -4.398], [3.772, 8.907, -4.396], [0.0, 7.121, -3.147], [3.777, 4.451, -3.147], [0.0, 0.0, -3.147], [3.777, 8.011, -3.147], [0.0, 3.561, -3.147], [3.777, 0.89, -3.147], [2.518, 7.121, -3.147], [1.259, 4.451, -3.147], [2.518, 0.0, -3.147], [1.259, 8.011, -3.147], [2.518, 3.561, -3.147], [1.259, 0.89, -3.147], [1.259, 8.902, -1.888], [0.0, 6.231, -1.888], [1.259, 1.78, -1.888], [0.0, 9.792, -1.888], [1.259, 5.341, -1.888], [0.0, 2.67, -1.888], [3.777, 8.902, -1.888], [2.518, 6.231, -1.888], [3.777, 1.78, -1.888], [2.518, 9.792, -1.888], [3.777, 5.341, -1.888], [2.518, 2.67, -1.888], [2.518, 0.0, -0.629], [1.259, 8.011, -0.629], [2.518, 3.561, -0.629], [1.259, 0.89, -0.629], [2.518, 7.121, -0.629], [1.259, 4.451, -0.629], [0.0, 0.0, -0.629], [3.777, 8.011, -0.629], [0.0, 3.561, -0.629], [3.777, 0.89, -0.629], [0.0, 7.121, -0.629], [3.777, 4.451, -0.629], [3.777, 1.78, 0.629], [2.518, 9.792, 0.629], [3.777, 5.341, 0.629], [2.518, 2.67, 0.629], [3.777, 8.902, 0.629], [2.518, 6.231, 0.629], [1.259, 1.78, 0.629], [0.0, 9.792, 0.629], [1.259, 5.341, 0.629], [0.0, 2.67, 0.629], [1.259, 8.902, 0.629], [0.0, 6.231, 0.629], [0.0, 3.561, 1.888], [3.777, 0.89, 1.888], [0.0, 7.121, 1.888], [3.777, 4.451, 1.888], [0.0, 0.0, 1.888], [3.777, 8.011, 1.888], [2.518, 3.561, 1.888], [1.259, 0.89, 1.888], [2.518, 7.121, 1.888], [1.259, 4.451, 1.888], [2.518, 0.0, 1.888], [1.259, 8.011, 1.888], [1.259, 5.341, 3.147], [0.0, 2.67, 3.147], [1.259, 8.902, 3.147], [0.0, 6.231, 3.147], [1.259, 1.78, 3.147], [0.0, 9.792, 3.147], [3.777, 5.341, 3.147], [2.518, 2.67, 3.147], [3.777, 8.902, 3.147], [2.518, 6.231, 3.147], [3.777, 1.78, 3.147], [2.518, 9.792, 3.147], [1.26, 8.017, 4.4], [-0.002, 0.005, 4.392], [2.518, 0.005, 4.395], [2.515, 7.123, 4.401], [5.038, 7.123, 4.403], [5.035, 3.566, 4.407], [3.776, 8.008, 4.41], [3.776, 0.894, 4.418], [3.776, 4.45, 4.416], [2.519, 3.562, 4.412], [1.261, 4.452, 4.42], [1.258, 0.891, 4.412], [1.262, 8.932, 5.65], [5.035, 9.796, 5.649], [2.511, 6.232, 5.672], [0.0, 6.227, 5.671], [3.777, 1.798, 5.678], [2.524, 9.804, 5.657], [3.77, 5.361, 5.676], [1.257, 5.36, 5.687], [5.029, 2.66, 5.686], [3.778, 8.941, 5.674], [2.519, 2.656, 5.695], [1.257, 1.79, 5.68], [1.257, 8.026, 6.833], [0.022, 0.006, 6.831], [3.776, 7.988, 6.846], [2.51, 0.018, 6.85], [5.024, 7.176, 6.875], [2.527, 7.179, 6.875], [3.768, 4.433, 6.888], [5.036, 3.589, 6.902], [2.502, 3.582, 6.91], [1.252, 4.424, 6.904], [1.258, 0.844, 6.947], [3.792, 0.859, 6.966], [3.88, 1.555, 8.344], [3.768, 6.311, 8.405], [1.1, 2.387, 8.536], [1.254, 7.55, 8.716], [3.757, 3.745, 8.786], [0.02, 10.434, 8.786], [2.573, 10.427, 8.802], [1.258, 5.049, 8.934], [3.78, 8.345, 9.731], [3.762, 1.782, 10.268], [1.235, 3.436, 10.741], [2.548, 6.08, 10.818], [5.011, 6.068, 10.804], [1.249, 8.767, 10.784], [1.264, 0.786, 10.821], [3.764, 10.402, 11.371], [3.776, 3.966, 11.81], [3.779, 8.242, 12.337], [1.262, 4.516, 12.829], [1.262, 7.18, 12.882], [2.507, 1.859, 12.856], [5.034, 1.854, 12.855], [1.257, 9.85, 12.887], [3.78, 6.122, 13.413], [3.775, 10.392, 13.918], [3.767, 4.027, 14.416], [1.255, 0.25, 14.946], [1.247, 2.954, 14.927], [2.528, 8.262, 14.968], [5.051, 8.258, 14.964], [1.274, 5.618, 15.006], [3.781, 1.902, 15.375], [3.796, 6.166, 16.046]]}}], "notes_on_the_results": {"notes": ["the search could add or remove atoms at the chemical potentials given, as if from a reservoir, and the interface energy includes what that gained; had the two crystals been their only source, with pure elements left over, the same cells would give 3.77 J/m², or less if those elements reacted in turn"]}, "run_times": ["structure search with the learned potential PET-MAD, 2 runs (138 to 194 atoms): 980 to 1,309 s each on 16 vCPUs (AMD EPYC).", "r²SCAN relaxation in our DFT code (194 atoms): 642 s on 16 vCPUs (AMD EPYC).", "r²SCAN single point in our DFT code (194 atoms): 827 s on 16 vCPUs (AMD EPYC)."]}